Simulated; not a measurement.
{"formula": "AgCu5F12", "space_group": "P-1", "property": "dielectric response", "method": {"name": "r²SCAN finite displacements for the vibrations and the Born charges, by forces and Berry phases, and HSE06 perturbation theory for the electronic permittivity, at 0 K, in its magnetic order", "program": "dft", "known_error": "In our tests of this method on magnetic insulators in which HSE06 gave a value, most of them with a U, the electronic permittivity was typically 5% from the measured one (12 crystals, whose mean errors reached 10%), and the static one typically 7% (15, many measured at room temperature, whose mean errors reached 21%), but no tested crystal had a moment on a 4d or 5d metal."}, "notes": ["Perturbation theory here doesn't take r²SCAN with spin, so the electronic permittivity is HSE06's, on the same structure.", "The indices and the reflectance, at normal incidence, hold well below the gap and above the vibrations, and the polarisability is by Clausius and Mossotti's relation. A single permittivity is a mean over directions, and the single index and the reflectance follow from the mean electronic permittivity. The principal indices are listed lowest first, and the birefringence is their spread.", "Tensors have x along a and y in the plane of a and b, and a Born tensor is that of the atom at its site's listed position, with a row for each direction of the field. An element's sites are numbered in the structure's order.", "The listed frequencies are harmonic, at Γ and transverse, with each degenerate set given once. Stability away from Γ wasn't calculated.", "The remaining notes are on the crystal's structure and ground state.", "r²SCAN can choose the wrong magnetic order, or give one to a crystal that really has none."], "caution": "Some of these results are doubtful; see the notes after them.", "values": {"static_permittivity": 5.52, "electronic_permittivity": 2.68, "ionic_permittivity": 2.84, "refractive_index": 1.64, "principal_refractive_indices": [1.542, 1.657, 1.708], "birefringence": 0.166, "reflectance_below_the_gap": 0.058, "electronic_polarisability_Å3_per_formula_unit": 18.6, "static_permittivity_tensor": [[5.55, 0.29, 0.31], [0.29, 5.58, 0.14], [0.31, 0.14, 5.41]], "electronic_permittivity_tensor": [[2.67, 0.1, -0.25], [0.1, 2.74, 0.03], [-0.25, 0.03, 2.62]], "born_charges_e": [{"site": "Ag", "mean": 2.14, "tensor": [[2.18, 0.47, -0.38], [0.49, 2.39, 0.3], [-0.36, 0.04, 1.86]]}, {"site": "Cu1", "mean": 2.21, "tensor": [[2.15, -0.27, -0.55], [-0.27, 2.21, -0.2], [-0.29, -0.05, 2.26]]}, {"site": "Cu2", "mean": 2.2, "tensor": [[2.18, 0.28, -0.49], [0.25, 2.2, 0.31], [-0.25, 0.02, 2.21]]}, {"site": "Cu3", "mean": 2.11, "tensor": [[2.14, -0.26, -0.41], [-0.27, 2.24, -0.3], [-0.29, -0.04, 1.95]]}, {"site": "F1", "mean": -1.13, "tensor": [[-1.07, 0.56, 0.28], [0.54, -1.12, -0.24], [0.12, -0.2, -1.18]]}, {"site": "F2", "mean": -1.09, "tensor": [[-1.13, 0.63, 0.18], [0.54, -1.13, -0.21], [0.19, -0.26, -1.01]]}, {"site": "F3", "mean": -1.01, "tensor": [[-0.93, 0.46, 0.24], [0.55, -1.07, -0.36], [0.06, -0.16, -1.03]]}, {"site": "F4", "mean": -1.12, "tensor": [[-1.13, -0.6, 0.32], [-0.51, -1.09, 0.22], [0.15, 0.21, -1.13]]}, {"site": "F5", "mean": -1.12, "tensor": [[-1.11, -0.57, 0.24], [-0.54, -1.1, 0.18], [0.15, 0.22, -1.14]]}, {"site": "F6", "mean": -1.03, "tensor": [[-1.12, -0.6, 0.11], [-0.67, -1.23, 0.34], [0.19, 0.23, -0.74]]}], "infrared_active_frequencies_cm-1": [72, 78, 112, 121, 130, 132, 149, 169, 178, 184, 208, 218, 220, 238, 239, 283, 304, 325, 341, 353, 361, 411, 469, 488, 497, 514, 524], "permittivity_that_each_adds": [0.0, 0.02, 0.01, 0.15, 0.08, 0.09, 0.06, 0.05, 0.66, 0.02, 0.03, 0.13, 0.12, 0.16, 0.04, 0.01, 0.01, 0.01, 0.06, 0.16, 0.14, 0.01, 0.02, 0.43, 0.22, 0.12, 0.04], "other_optical_frequencies_cm-1": [60, 77, 81, 117, 127, 145, 172, 190, 197, 202, 221, 230, 250, 279, 289, 311, 341, 351, 375, 427, 478, 499, 527, 530], "highest_polar_longitudinal_frequency_cm-1": 613}, "structure": {"cell": {"a": 4.666, "b": 4.593, "c": 10.212, "alpha": 89.31, "beta": 82.09, "gamma": 89.38}, "sites": [["Ag", "1a", 0, 0, 0], ["Cu", "1h", 0.5, 0.5, 0.5], ["Cu", "2i", 0.0032, 0.9994, 0.6602], ["Cu", "2i", 0.4917, 0.4976, 0.1773], ["F", "2i", 0.2143, 0.802, 0.5132], ["F", "2i", 0.2147, 0.8025, 0.1951], ["F", "2i", 0.2185, 0.7919, 0.8289], ["F", "2i", 0.282, 0.3014, 0.3259], ["F", "2i", 0.2882, 0.299, 0.6468], ["F", "2i", 0.3112, 0.3227, 0.9783]], "relaxed_in": "r²SCAN", "starting_structure": "a guess, made by putting other elements into another crystal's structure, and relaxing or resizing it with learned potentials"}, "ground_state": {"method": "r²SCAN", "program": "dft", "energy_above_hull_meV_per_atom": 8, "magnetic_order": "antiferromagnetic"}, "notes_on_the_results": {"notes": ["Of the 2.84 that the ions add to the mean permittivity, 0.66 comes from the vibration at 178 cm⁻¹ (kinetic energy 55% Cu and 43% F) and 0.43 from that at 488 cm⁻¹ (79% F and 19% Cu). The lowest vibration that adds 0.1 or more is at 121 cm⁻¹ (52% Cu, 25% Ag and 24% F), and adds 0.15. The polar vibrations' mean frequency, weighted by what each adds and taken over inverse squares, is 213 cm⁻¹. That leaves out those under 121 cm⁻¹, which together add only 0.03.", "The lowest optical vibration's kinetic energy is 99% F, and the highest one's 87% F and 13% Cu.", "Where the gap without exact exchange is narrow or closed, as it is here, HSE06's electronic permittivity can be far off.", "The structure's symmetry forbids piezoelectricity.", "For comparison, the crystal was relaxed again and calculated wholly in PBEsol, with a U of 5 eV on Ag and 7 eV on Cu. Its volume there is 0.3% smaller. Its gap on the k-mesh is then 1.78 eV. That gives a mean electronic permittivity of 3.18 and a static one of 6.54, with the lowest vibration at 58 cm⁻¹. That relaxation, and any run in PBEsol with phonons or Berry phases, count in this record's times, but not in its values.", "The remaining notes are on the crystal's structure and ground state.", "Without a U, the gap in r²SCAN of a compound with moments on an open d shell can be several times too narrow."]}, "run_times": {"this_property": ["r²SCAN finite-difference Γ-point phonons with their ground state (36 atoms, 96 k-points, spin-polarised): 93 min on 16 vCPUs (Intel Xeon).", "r²SCAN single point with Berry-phase polarisation, 55 runs (36 atoms, 128 k-points, spin-polarised): 53 s to 6.4 min each on 16 vCPUs, summing to 3.5 h.", "HSE06 single point (36 atoms, 24 k-points, spin-polarised): 3.2 min on 16 vCPUs (Intel Xeon).", "HSE06 DFPT permittivity and Born charges with their ground state (36 atoms, 24 k-points, further k-points of its own for the field's response, spin-polarised): 33 min on 32 vCPUs (Intel Xeon).", "PBEsol+U single point, 3 runs (36 atoms, spin-polarised): from 20 s (24 k-points) to 2.6 min (96 k-points) on 16 vCPUs (Intel Xeon), summing to 3.3 min.", "PBEsol+U search for the lowest filling of the orbitals (36 atoms, 8 k-points, spin-polarised, light settings): 68 s on 16 vCPUs (Intel Xeon).", "PBEsol+U relaxation (36 atoms, 24 k-points, spin-polarised, 7 steps): 27 s on 16 vCPUs (Intel Xeon).", "PBEsol+U single point with band energies, 2 runs (36 atoms, 96 k-points, spin-polarised): 2.0 min (bands at 32 k-points) and 2.6 min (bands at 69 k-points) on 16 vCPUs (Intel Xeon).", "PBEsol+U DFPT Γ-point phonons, permittivity and Born charges with their ground state (36 atoms, 36 k-points, further k-points of its own for the field's response, spin-polarised): 19 min on 16 vCPUs (Intel Xeon).", "Together these used 106 vCPU-hours."]}}